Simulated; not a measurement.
{"material": "amorphous SiO₂/largely crystalline HfO₂ with an oxide layer of 50% Ge and 50% Sr, at 3.6×10¹⁴ cations/cm²", "family": "thinner and thicker dipole layers between amorphous silica and largely crystalline hafnia", "design": {"dopant": "Sr", "codopant": "Ge", "share": 50, "cations": 4}, "added_cations_1e14_per_cm2": {"Ge": 1.81, "Sr": 1.81}, "method": "Learned potentials made this structure. NEP89 quenched the two films, and PET-MAD relaxed them, and then, with every mass set to 25 u, melted the middle of the stack at 5000 K, held it at 3200 K for 4.5 ps, cooled it to 1400 K in 9 ps and then to 100 K, and relaxed it. r²SCAN at 500 eV (PAW, Γ point, dipole correction) then relaxed it for up to 12 steps, towards 0.12 eV/Å. Atoms tagged 0 stayed where the potentials put them, and those tagged 2 moved as one body. The undoped stacks' and crystalline oxides' values were calculated beforehand in the DFT code, with the same PAW files. A threshold shift is the vacuum step of a blank, which is the same stack with a layer of HfO₂, less this stack's. The blank's layer has as many cations as this one. What HSE06 adds to the blank is taken from a blank with eight. No cell was tested for whether bonds still join the silica to the hafnia.", "check_against_measurements": "At this dose the method failed its check. With La, Al and Y, mean shifts from the blank were 0.165 V off, where predicting no shift gives 0.166, though the three came out in the measured order. From the stack with no layer, which wasn't the check's zero, they were 0.05 V off. The measured values were interpolated or scaled from other doses, and the other elements and quantities are unchecked at this one. No measured shift was compared for Ge. Measured with Sr alone, in other stacks: the most negative of five caps of unknown dose (Kirsch et al., Applied Physics Letters, 2008), whose shifts were 0.25 to 0.6 V in size (Sivasubramani et al., VLSI Symposium 2007).", "limits": "There is no silicon channel, gate metal or fixed charge, and the layer was put at the interface by hand. The potentials have no explicit long-range electrostatics. PET-MAD's energies favour large dipoles more than r²SCAN's do, so it probably exaggerates differences between layers. The slab's free faces can set its gap. The melt's height is fixed by an assumed volume for each oxide, which the added thickness mostly repeats.", "note": "This is one small glass. Its step scatters from glass to glass by 0.6 to 1.2 V, depending on the layer, so only the mean of many is a prediction. A state's shares are as the DFT code divides it among the atoms, and another division would give other shares.", "zero_of_the_shifts": "The blank only adds HfO₂ to HfO₂, which should shift nothing, yet its vacuum step lies 0.21 ± 0.05 V from that of the stack with no layer, for an unknown cause. So the zero of these shifts is unsure by about that much, and those from the blank were mostly more negative than the measured ones.", "threshold_shift_of_all_cells_V": {"mean": -0.44, "standard_error": 0.072, "cells": 128, "mean_from_the_stack_with_no_layer": -0.226}, "r2SCAN": {"vacuum_step_hafnia_less_silica_eV": -0.844, "slab_gap_eV": 4.43, "highest_filled_state_shares": {"Si": 0.0, "O": 0.95, "Hf": 0.04, "Sr": 0.0, "Ge": 0.0}, "lowest_empty_state_shares": {"Si": 0.02, "O": 0.49, "Hf": 0.43, "Sr": 0.01, "Ge": 0.05}, "threshold_shift_V": -0.388, "largest_force_left_eV_per_angstrom": 0.074, "dopants": {"Ge": {"effective_coordination_number": 3.91, "oxygen_bond_angstrom": 1.742, "share_of_its_oxygens_on_Si": 0.43, "share_of_its_oxygens_on_Hf": 0.57}, "Sr": {"effective_coordination_number": 5.37, "oxygen_bond_angstrom": 2.519, "share_of_its_oxygens_on_Si": 0.33, "share_of_its_oxygens_on_Hf": 0.75}}, "Si_O_Si_bridges": 44, "oxygens_on_one_Si": 8, "O_O_bonds": 0}, "structure_from_the_learned_potentials": {"cell_angstrom": [10.5, 10.5, 28.0], "elements": "Si Si O O Si O Si O Si Si O O O O O O Si O O Si O O Si O O O O O Si O O O O Si O O Si Si O O Si O Si Si O O Si Si O O O O O O Si O O O O O O O Si O O Si O Si Si O O Si O O O Hf Hf O Hf Hf O Hf Hf O O O O O O Hf O O O O O O O O O Hf Hf O O O Hf Hf O O O Hf O O O O Hf O Hf O O Hf Hf O Hf Hf Hf Hf O O O O O Hf O Hf O O O O O Hf O O O Hf O Sr O O Ge Sr O Ge O O", "tags": "1010111100011110001000011011000000011001111000111010100111000110000100011122122211121221221112212221211211121222212111221211212111222211212111221111111111", "positions_angstrom": [[0.564, 3.513, 12.493], [3.743, 7.962, 6.428], [7.584, 8.831, 12.388], [6.683, 7.696, 8.323], [10.004, 6.43, 12.105], [1.37, 8.006, 9.651], [7.322, 10.258, 11.66], [2.716, 5.638, 9.492], [7.82, 4.75, 7.481], [2.595, 2.684, 7.757], [5.491, 1.182, 6.594], [4.2, 0.039, 13.74], [3.976, 5.101, 13.013], [6.465, 0.691, 12.677], [6.436, 9.864, 10.358], [7.615, 5.301, 8.999], [2.109, 6.927, 8.737], [10.08, 1.79, 8.593], [6.448, 6.816, 10.769], [6.416, 6.373, 9.207], [4.412, 10.348, 8.556], [3.906, 3.559, 8.076], [4.159, 0.345, 7.02], [8.672, 0.584, 11.389], [5.977, 7.137, 13.291], [9.396, 4.462, 7.317], [4.602, 2.561, 12.906], [4.42, 0.79, 11.043], [6.806, 7.455, 6.711], [1.114, 6.364, 7.605], [6.284, 1.548, 9.09], [2.072, 2.208, 9.193], [2.573, 7.153, 5.576], [4.028, 4.717, 9.197], [5.128, 5.672, 8.544], [0.11, 2.822, 11.077], [10.254, 7.973, 9.769], [6.64, 1.864, 7.525], [7.368, 5.939, 6.455], [2.179, 3.292, 12.513], [9.364, 3.626, 15.263], [0.269, 5.07, 12.376], [10.173, 10.402, 11.556], [9.496, 8.738, 6.783], [3.752, 9.564, 6.128], [1.523, 3.654, 7.084], [4.871, 0.995, 12.613], [0.623, 1.872, 9.834], [4.222, 4.0, 10.668], [0.493, 5.216, 5.388], [8.448, 6.432, 12.571], [6.892, 3.44, 7.248], [10.31, 3.158, 13.937], [9.544, 8.254, 8.344], [1.056, 6.641, 6.013], [9.947, 6.543, 10.474], [9.803, 8.933, 10.955], [0.752, 0.411, 10.462], [3.296, 7.754, 7.992], [2.926, 1.389, 6.866], [8.011, 1.134, 7.128], [0.188, 0.059, 13.023], [3.724, 3.733, 12.213], [10.473, 7.84, 5.83], [5.292, 7.533, 6.095], [9.605, 1.288, 7.099], [10.063, 10.273, 6.718], [5.34, 0.397, 9.752], [0.107, 3.94, 6.38], [7.954, 8.522, 6.241], [10.096, 2.412, 5.991], [7.12, 7.278, 12.186], [3.35, 2.186, 18.406], [8.494, 9.071, 18.786], [1.918, 3.921, 20.795], [8.638, 0.42, 22.177], [7.045, 1.992, 17.15], [4.636, 7.426, 20.602], [3.391, 0.422, 22.187], [6.052, 2.172, 21.076], [5.235, 8.448, 16.429], [1.644, 9.118, 17.407], [9.817, 3.783, 18.528], [9.889, 3.924, 20.591], [8.417, 4.944, 15.338], [9.888, 0.423, 20.595], [4.687, 2.176, 22.553], [5.822, 2.092, 18.968], [4.637, 0.426, 20.599], [0.805, 5.672, 21.077], [5.707, 0.484, 16.939], [0.503, 9.279, 19.037], [0.502, 2.139, 18.928], [9.886, 7.423, 20.592], [1.917, 7.424, 20.797], [3.2, 9.234, 18.796], [9.935, 2.175, 22.551], [7.495, 9.173, 22.601], [7.494, 5.668, 22.606], [3.847, 9.287, 15.226], [6.052, 9.172, 21.079], [3.427, 7.518, 14.044], [0.306, 7.498, 17.124], [2.244, 2.172, 22.612], [6.935, 9.209, 17.374], [9.657, 0.37, 18.487], [3.032, 4.208, 16.845], [2.246, 9.173, 22.611], [5.759, 9.12, 18.975], [3.39, 7.422, 22.189], [7.167, 0.422, 20.785], [4.637, 3.93, 20.601], [1.917, 0.422, 20.799], [6.056, 3.753, 17.026], [0.804, 2.172, 21.08], [8.219, 0.166, 16.892], [7.021, 5.588, 16.686], [7.872, 7.484, 16.86], [9.936, 9.168, 22.551], [8.641, 7.419, 22.178], [9.388, 7.255, 18.46], [7.494, 2.17, 22.6], [4.335, 0.496, 18.491], [4.342, 7.465, 18.468], [0.803, 9.172, 21.08], [1.837, 5.762, 17.208], [7.167, 3.922, 20.786], [0.524, 5.534, 18.856], [8.496, 5.371, 18.233], [3.269, 5.745, 18.793], [7.164, 7.42, 20.793], [3.39, 3.922, 22.188], [9.936, 5.67, 22.548], [8.64, 3.92, 22.176], [0.382, 0.183, 16.888], [3.11, 10.494, 16.617], [4.687, 5.673, 22.563], [8.368, 2.393, 15.594], [2.244, 5.673, 22.608], [4.399, 3.962, 18.35], [1.664, 8.91, 15.117], [2.92, 7.476, 16.949], [4.689, 9.175, 22.557], [6.05, 5.67, 21.084], [8.504, 2.213, 18.497], [9.636, 10.007, 14.9], [5.359, 5.813, 15.55], [0.392, 7.497, 13.028], [1.586, 7.321, 14.318], [1.872, 2.152, 16.453], [5.797, 5.94, 18.524], [4.708, 6.246, 14.05], [1.459, 5.855, 15.17], [10.456, 3.782, 16.544]]}, "structure_after_r2SCAN": {"cell_angstrom": [10.5, 10.5, 28.0], "elements": "Si Si O O Si O Si O Si Si O O O O O O Si O O Si O O Si O O O O O Si O O O O Si O O Si Si O O Si O Si Si O O Si Si O O O O O O Si O O O O O O O Si O O Si O Si Si O O Si O O O Hf Hf O Hf Hf O Hf Hf O O O O O O Hf O O O O O O O O O Hf Hf O O O Hf Hf O O O Hf O O O O Hf O Hf O O Hf Hf O Hf Hf Hf Hf O O O O O Hf O Hf O O O O O Hf O O O Hf O Sr O O Ge Sr O Ge O O", "tags": "1010111100011110001000011011000000011001111000111010100111000110000100011122122211121221221112212221211211121222212111221211212111222211212111221111111111", "positions_angstrom": [[0.522, 3.403, 12.367], [3.743, 7.962, 6.428], [7.516, 8.803, 12.433], [6.683, 7.696, 8.323], [9.979, 6.314, 11.959], [1.365, 7.996, 9.663], [7.274, 10.239, 11.683], [2.723, 5.644, 9.501], [7.82, 4.75, 7.481], [2.595, 2.684, 7.757], [5.491, 1.182, 6.594], [4.03, 0.015, 13.577], [3.903, 5.12, 12.732], [6.391, 0.658, 12.686], [6.396, 9.847, 10.375], [7.615, 5.301, 8.999], [2.109, 6.927, 8.737], [10.08, 1.79, 8.593], [6.407, 6.818, 10.771], [6.416, 6.373, 9.207], [4.412, 10.348, 8.556], [3.906, 3.559, 8.076], [4.159, 0.345, 7.02], [8.625, 0.542, 11.375], [6.058, 6.979, 13.368], [9.396, 4.462, 7.317], [4.57, 2.561, 12.891], [4.391, 0.831, 10.989], [6.806, 7.455, 6.711], [1.114, 6.364, 7.605], [6.284, 1.548, 9.09], [2.072, 2.208, 9.193], [2.573, 7.153, 5.576], [4.028, 4.717, 9.197], [5.128, 5.672, 8.544], [0.04, 2.764, 10.963], [10.247, 7.952, 9.754], [6.64, 1.864, 7.525], [7.368, 5.939, 6.455], [2.14, 3.2, 12.366], [9.194, 3.295, 14.958], [0.173, 4.939, 12.249], [10.115, 10.348, 11.574], [9.496, 8.738, 6.783], [3.752, 9.564, 6.128], [1.523, 3.654, 7.084], [4.806, 0.996, 12.563], [0.633, 1.803, 9.809], [4.235, 3.888, 10.584], [0.493, 5.216, 5.388], [8.459, 6.425, 12.497], [6.892, 3.44, 7.248], [10.212, 2.916, 13.699], [9.544, 8.254, 8.344], [1.056, 6.641, 6.013], [9.922, 6.481, 10.345], [9.74, 8.887, 10.932], [0.731, 0.364, 10.501], [3.296, 7.754, 7.992], [2.926, 1.389, 6.866], [8.011, 1.134, 7.128], [0.043, -0.106, 13.075], [3.682, 3.668, 12.11], [10.473, 7.84, 5.83], [5.292, 7.533, 6.095], [9.605, 1.288, 7.099], [10.063, 10.273, 6.718], [5.337, 0.402, 9.744], [0.107, 3.94, 6.38], [7.954, 8.522, 6.241], [10.096, 2.412, 5.991], [7.098, 7.234, 12.183], [3.11, 1.659, 18.079], [8.215, 8.542, 18.363], [1.659, 3.326, 20.365], [8.379, -0.175, 21.746], [6.791, 1.412, 16.668], [4.378, 6.831, 20.171], [3.132, -0.173, 21.756], [5.793, 1.577, 20.646], [4.926, 7.875, 16.124], [1.43, 8.552, 17.057], [9.528, 3.231, 18.143], [9.63, 3.329, 20.16], [8.202, 4.566, 14.972], [9.629, -0.172, 20.164], [4.428, 1.58, 22.122], [5.643, 1.359, 18.482], [4.378, -0.169, 20.168], [0.546, 5.077, 20.646], [5.361, -0.114, 16.308], [0.187, 8.594, 18.613], [0.225, 1.574, 18.475], [9.627, 6.828, 20.161], [1.658, 6.829, 20.366], [2.962, 8.642, 18.444], [9.676, 1.58, 22.12], [7.236, 8.578, 22.17], [7.236, 5.073, 22.175], [3.822, 9.163, 15.01], [5.793, 8.577, 20.648], [3.455, 7.412, 13.76], [-0.008, 6.988, 16.574], [1.986, 1.578, 22.182], [6.684, 8.639, 16.961], [9.367, -0.183, 18.059], [2.76, 3.597, 16.386], [1.987, 8.578, 22.181], [5.511, 8.58, 18.553], [3.131, 6.827, 21.758], [6.908, -0.173, 20.355], [4.378, 3.335, 20.171], [1.658, -0.173, 20.368], [5.809, 3.18, 16.625], [0.545, 1.577, 20.65], [7.937, -0.389, 16.414], [6.793, 5.014, 16.394], [7.602, 6.926, 16.487], [9.677, 8.574, 22.121], [8.382, 6.824, 21.747], [9.189, 6.745, 18.034], [7.235, 1.575, 22.169], [4.087, -0.042, 18.1], [4.077, 6.886, 18.056], [0.544, 8.576, 20.649], [1.556, 5.14, 16.755], [6.908, 3.327, 20.356], [0.257, 5.02, 18.448], [8.242, 4.826, 17.888], [2.994, 5.121, 18.344], [6.905, 6.825, 20.362], [3.131, 3.327, 21.757], [9.677, 5.075, 22.118], [8.381, 3.325, 21.745], [0.096, -0.422, 16.521], [2.813, 10.078, 16.416], [4.428, 5.078, 22.132], [8.246, 2.047, 15.342], [1.985, 5.078, 22.177], [4.106, 3.424, 17.905], [1.636, 8.575, 14.868], [2.59, 6.88, 16.65], [4.43, 8.58, 22.127], [5.791, 5.075, 20.654], [8.233, 1.653, 18.054], [9.526, 9.011, 14.583], [5.085, 5.342, 15.352], [0.42, 7.359, 12.826], [1.675, 7.021, 14.039], [1.503, 1.582, 16.056], [5.542, 5.325, 18.212], [4.664, 6.101, 13.911], [1.5, 5.463, 14.686], [10.315, 3.502, 16.214]]}, "run_times": ["melt and quench of 2 cells with the learned potential PET-MAD, 64 runs (154 atoms): 1,842 to 5,367 s each on 4 vCPUs (AMD EPYC, Intel Xeon).", "r²SCAN relaxation, 128 runs (154 atoms): 109 to 813 s each on 16 vCPUs (AMD EPYC, Intel Xeon).", "HSE06 single point, 4 runs (154 atoms): 447 to 645 s each on 16 vCPUs (AMD EPYC)."]}